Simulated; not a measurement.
{"formula": "Sr4In2N", "space_group": "I4_1/amd", "property": "Bader charges", "method": {"name": "r²SCAN, with Bader's analysis of the density", "program": "our DFT code", "known_error": "In our tests on over 100 crystals, our DFT code's and VASP's mean charges of an element differed by 0.01 e in the median, and by about 0.3 e at most, in perchlorates, where our DFT code's match a calculation with all the electrons."}, "notes": ["A Bader charge is not an oxidation state: in a salt it's usually smaller, and in an alloy it also counts how the atoms share the space.", "Our own script averages the atoms' charges, and gives any maximum of the density on a bond between two like atoms of a non-metal or metalloid to those atoms.", "Electrons between the atoms, as in an electride, count as an atom's unless the density has a maximum there."], "values": {"mean_charges_e": {"Sr": 1.29, "In": -1.56, "N": -2.04}, "mean_basin_volumes_Å3": {"Sr": 21.9, "In": 50.8, "N": 21.2}}, "structure": {"origin_choice": 2, "cell": {"a": 5.237, "c": 30.694}, "sites": [["Sr", "8e", 0, 0.25, 0.1253], ["Sr", "8e", 0, 0.25, 0.793], ["In", "8e", 0, 0.25, 0.2835], ["N", "4a", 0, 0.75, 0.125]], "relaxed_in": "r²SCAN", "starting_structure": "a calculated one from the Materials Project"}, "ground_state": {"method": "r²SCAN", "program": "our DFT code", "energy_above_hull_meV_per_atom": 0, "magnetic_order": "none"}, "run_times": {"this_property": ["Our DFT code, r²SCAN single point with Bader charges (14 atoms, 200 k-points, spin-polarised): 30 s on 16 vCPUs (AMD EPYC)."]}}